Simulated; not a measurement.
{"formula": "LiNiO2", "space_group": "C2/m", "property": "magnetic ground state among collinear orders", "method": {"name": "r²SCAN+U (U = 2.4 eV on Ni)", "program": "dft", "known_error": "On oxides and halides with a U in our tests, it told rightly whether a magnet has a net moment or is an antiferromagnet in 158 of 184, missed measured ordered moments by 0.3 μB on average, and gave an order to 10 of 11 that really have none. Its competing phases and elements may have used one too. Put on one zero, their energies agreed within 0.13 meV per atom in nine of ten, but about one magnetic run in fifty ended in another state."}, "notes": ["The moments are spins alone, and a site's is that within a sphere whose radius is about 0.4 of its atom's shortest bond.", "In our tests on oxides, the gap in r²SCAN with a U missed measured ones by 0.5 eV on average, and was about as often too wide as too narrow.", "With a U, an order of the d orbitals can distort a crystal far more than it really does."], "caution": "Some of these results are doubtful; see the notes after them.", "structure": {"cell": {"a": 5.126, "b": 2.774, "c": 5.091, "beta": 112.36}, "sites": [["Li", "2a", 0, 0, 0], ["Ni", "2d", 0, 0.5, 0.5], ["O", "4i", 0.2259, 0, 0.7264]], "relaxed_in": "r²SCAN+U (U = 2.4 eV on Ni)", "starting_structure": "a calculated one from the Materials Project"}, "values": {"magnetic_order": "antiferromagnetic", "kind_of_order_is_decided_in_this_method": true, "net_moment_μB_per_formula_unit": 0.0, "site_moments_μB": {"Ni": [0.97, -0.97], "O": [0.15, -0.15]}, "list_of_orders": [{"order": "the ground state's order (spins opposed in none of the Ni–Ni pairs at 2.77 Å, all at 2.91 Å, all at 4.95 Å and none at 5.13 Å)", "energy_meV_per_magnetic_atom": -6.4}, {"order": "spins opposed in none of the Ni–Ni pairs at 2.77 Å, all at 2.91 Å, none at 4.95 Å and none at 5.13 Å", "energy_meV_per_magnetic_atom": -4.4}, {"order": "spins opposed in none of the Ni–Ni pairs at 2.77 Å, half at 2.91 Å, none at 4.95 Å and all at 5.13 Å", "energy_meV_per_magnetic_atom": -1.7}, {"order": "parallel spins", "energy_meV_per_magnetic_atom": 0}, {"order": "spins opposed in all of the Ni–Ni pairs at 2.77 Å, half at 2.91 Å, half at 4.95 Å and all at 5.13 Å", "energy_meV_per_magnetic_atom": 0.5}]}, "measured": ["Measurements find no magnetic order, by muon spin relaxation, on a polycrystal, for the crystal whose published structure has space group R-3m (with disordered, slowly fluctuating moments below 12 K; Bonda et al., arXiv:0807.4651, 2008)."], "ground_state": {"method": "r²SCAN+U", "program": "dft", "energy_above_hull_meV_per_atom": 6}, "notes_on_the_results": {"notes": ["By their coarse meshes of k-points, the list's energies can be several meV off.", "The crystal's relaxation began in space group R-3m with 4 atoms in the primitive cell, and didn't keep that symmetry.", "Spins are parallel out to 2.77 Å, and opposed in all of the Ni–Ni pairs at 2.91 Å. The spins form alternating (100) layers, 2.4 Å apart.", "This is the lowest state found from ten collinear starts. The list's distances and energies, per Ni, are from rougher runs with fewer k-points, on the structure relaxed from parallel spins. With the two compared states relaxed and with the full k-points, this state lies 6.5 meV per Ni below parallel spins. The list leaves out further states, from +1.7 up.", "The electrons with a U may settle in several states, and this is the lowest that a search found in this cell. The orbitals with a U have less symmetry than the starting structure, and the atoms were free to follow."]}}